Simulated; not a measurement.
{"formula": "AgPuSe2", "space_group": "P-42_1m", "property": "band gap", "method": {"name": "HSE06, without phonons or spin–orbit coupling", "program": "dft", "known_error": "We have no test on such magnets, and in our tests on four magnetic dioxides of actinides HSE06 missed the measured gap by 0.3 eV on average."}, "notes": ["HSE06 with spin–orbit coupling isn't set up here for magnets.", "Spin–orbit coupling, which is left out, splits a partly filled f shell, and may change this gap markedly.", "The remaining notes are on the crystal's structure and ground state.", "A partly filled 5f shell has several states in r²SCAN, and a calculation can end in one that is up to 0.1 eV per atom above the lowest, with another gap and another ranking of the magnetic orders.", "r²SCAN puts the filled 5f levels of plutonium too high and the empty ones too low, so the real gap may be much wider than r²SCAN's.", "The ground state's two gaps alone don't show whether spin–orbit coupling has inverted the bands.", "r²SCAN+rVV10 can choose the wrong magnetic order, or give one to a crystal that really has none."], "caution": "The crystal's structure or ground state is in some doubt; see the notes after the results.", "values": {"band_gap_eV": 1.63, "gap_type": "direct", "valence_top_at": "Γ", "conduction_bottom_at": "Γ", "least_direct_gap_eV": 1.63, "band_gap_with_spin_orbit_eV": null}, "structure": {"cell": {"a": 6.842, "c": 4.349}, "sites": [["Ag", "2a", 0, 0, 0], ["Pu", "2c", 0, 0.5, 0.2227], ["Se", "4e", 0.2012, 0.7012, 0.73]], "relaxed_in": "r²SCAN+rVV10", "starting_structure": "a calculated one from the Alexandria database"}, "ground_state": {"method": "r²SCAN+rVV10", "program": "dft", "energy_above_hull_meV_per_atom": 14, "band_gap_eV": 0.5, "band_gap_with_spin_orbit_eV": 0.27, "magnetic_order": "ferromagnetic", "kind_of_order_is_decided_in_this_method": false}, "notes_on_the_results": {"notes": ["Both edges belong to the majority spin.", "The remaining notes are on the crystal's structure and ground state.", "The ground state's moments on plutonium are the spins alone, without the orbital moments that spin–orbit coupling brings. The real moments on plutonium, and their order, may be quite different, or they may vanish.", "A distortion to a lower symmetry strains the crystal by up to 0.4% and shifts atoms by up to 0.01 Å, which is averaged out in the structure that is given."]}, "run_times": {"this_property": ["HSE06 single point with band energies, 2 runs (8 atoms, 45 k-points, bands at 11 k-points, spin-polarised): 16 to 35 min each on 16 vCPUs (Intel Xeon).", "PBEsol+U single point, 2 runs (8 atoms, 16 k-points, spin-polarised): 18 s to 3.1 min each on 4 vCPUs (Intel Xeon).", "PBEsol+U search for the lowest filling of the orbitals (8 atoms, 16 k-points, spin-polarised, light settings): 4.4 min on 4 vCPUs (Intel Xeon).", "Together these used 14 vCPU-hours."]}}